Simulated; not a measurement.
{"formula": "TiFe6Ge6", "space_group": "P6/mmm", "property": "magnetic ground state among collinear orders", "method": {"name": "r²SCAN", "program": "dft", "known_error": "On metals of V to Ni other than oxides and halides in our tests, it told rightly whether a magnet has a net moment or is an antiferromagnet in 82 of 96, made strong magnets' net moments 14% too large on average, and gave moments to 13 of 22 that have no magnetic order. Its competing phases and elements may have used one too. Put on one zero, their energies agreed within 0.13 meV per atom in nine of ten, but about one magnetic run in fifty ended in another state."}, "notes": ["The moments are spins alone, and a site's is that within a sphere whose radius is about 0.4 of its atom's shortest bond.", "r²SCAN puts the magnetic metals Cr, Fe and Co too low in energy beside many of their compounds, so one that has been made can seem unstable, most of all where that element is among its competing phases.", "r²SCAN can give a metal moments that are too large, or that the real one lacks, and can choose the wrong order."], "caution": "Some of these results are doubtful; see the notes after them.", "values": {"magnetic_order": "antiferromagnetic", "kind_of_order_is_decided_in_this_method": true, "net_moment_μB_per_formula_unit": 0.0, "site_moments_μB": {"Fe": [2.51, -2.51]}, "list_of_orders": [{"order": "the ground state's order (spins opposed in none of the Fe–Fe pairs at 2.51 Å, all at 4.03 Å and all at 4.08 Å)", "energy_meV_per_magnetic_atom": -24}, {"order": "spins opposed in none of the Fe–Fe pairs at 2.51 Å, none at 4.03 Å and all at 4.08 Å", "energy_meV_per_magnetic_atom": -19.4}, {"order": "parallel spins", "energy_meV_per_magnetic_atom": 0}, {"order": "spins opposed in none of the Fe–Fe pairs at 2.51 Å, all at 4.03 Å and none at 4.08 Å", "energy_meV_per_magnetic_atom": 12.9}]}, "structure": {"cell": {"a": 5.024, "c": 8.077}, "sites": [["Ti", "1a", 0, 0, 0], ["Fe", "6i", 0.5, 0, 0.2494], ["Ge", "2c", "1/3", "2/3", 0], ["Ge", "2d", "1/3", "2/3", 0.5], ["Ge", "2e", 0, 0, 0.3308]], "relaxed_in": "r²SCAN", "starting_structure": "a calculated one from the Materials Project"}, "ground_state": {"method": "r²SCAN", "program": "dft", "energy_above_hull_meV_per_atom": 7}, "notes_on_the_results": {"notes": ["By their coarse meshes of k-points, the list's energies can be several meV off.", "Spins are parallel out to 2.51 Å, and opposed in all of the Fe–Fe pairs at 4.03 Å and in all at 4.05 Å. The spins form alternating (001) layers, 4.0 Å apart.", "This is the lowest state found from 15 collinear starts. The list's distances and energies, per Fe, are from rougher runs with fewer k-points, on the structure relaxed from parallel spins. With the two compared states relaxed and with the full k-points, this state lies 31 meV per Fe below parallel spins. The list leaves out further states, from +126 up."]}}